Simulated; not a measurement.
{"formula": "NaFe4Sb12", "space_group": "Im-3", "property": "altermagnetism and spin splitting", "method": {"name": "r²SCAN", "program": "dft", "known_error": "Its classing of a given order agreed with a second analysis for all 137 antiferromagnets in our tests, so it is as sure as the calculated order and structure."}, "notes": ["In the calculated order, spins are opposed in all of the Fe–Fe pairs at 4.61 Å and in none at 6.52 Å. The real crystal's pattern can be another.", "The values leave out spin–orbit coupling.", "The remaining notes are on the crystal's structure and ground state.", "r²SCAN puts the magnetic metals Cr, Fe and Co too low in energy beside many of their compounds, so one that has been made can seem unstable, most of all where that element is among its competing phases.", "r²SCAN can give a metal moments that are too large, or that the real one lacks, and can choose the wrong order."], "values": {"is_altermagnet": false, "largest_spin_moment_within_a_sphere_μB": 1.64, "best_other_order_less_best_altermagnet_meV_per_magnetic_atom": -32}, "measured": ["Measured: ordered moment 0.25 μB (for Fe).", "Measured: ordered moment 0.6 μB (filled skutterudite, powder, for Fe, 2 K, neutron diffraction)."], "structure": {"cell": {"a": 9.22}, "sites": [["Na", "2a", 0, 0, 0], ["Fe", "8c", 0.25, 0.25, 0.25], ["Sb", "24g", 0, 0.1587, 0.3376]], "relaxed_in": "r²SCAN", "starting_structure": "a calculated one from the Materials Project"}, "ground_state": {"method": "r²SCAN", "program": "dft", "energy_above_hull_meV_per_atom": 37, "magnetic_order": "antiferromagnetic"}, "notes_on_the_results": {"notes": ["It isn't an altermagnet, since a translation takes one spin's atoms to the other's, which makes the two spins' bands the same at every k-point. Of the orders that were searched, the best altermagnet lies 32 meV per Fe higher. That compares the best order of each sort on the structure and k-points of the search's rougher runs, and so leaves out what each gains by relaxing."]}}